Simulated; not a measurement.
{"formula": "C4H10N4O2", "space_group": "P-1", "property": "relaxed structure and formation energy", "method": {"name": "r²SCAN+rVV10", "program": "dft", "known_error": "On molecular and organic crystals with hydrogen in our tests, none with a Hubbard U, it put 14 formation energies 0.1 eV per atom below their measured enthalpies, and made volumes 5% too small, on average. Its competing phases and elements may have used any of our builds. Put on one zero, their energies agreed within 0.13 meV per atom in nine of ten, but about one magnetic run in fifty ended in another state."}, "notes": ["The hull is built from a list of measured and predicted phases of these elements, in the same method. Most of those were relaxed by a learned potential and then loosely by DFT, which in a few left the potential's cell as it was.", "The formation energy leaves out zero-point energy, which matters with so much hydrogen, and in our tests those of compounds rich in N–H bonds lay 0.06 to 0.19 eV per atom below their measured enthalpies.", "The cohesive energy is relative to free atoms, and not to free molecules.", "An organic compound can lie far above the hull and still keep, since its bonds change only over high barriers.", "The groups are judged by their atoms' distances, and leave out bonds to metals.", "A label such as C1 counts that element's sites, in the structure's order.", "The formation energy is relative to graphite, H₂ molecules, O₂ molecules and N₂ molecules.", "In a crystal of molecules, the gap in r²SCAN+rVV10 was typically 35 to 45% narrower than by G₀W₀ in our tests."], "structure": {"cell": {"a": 5.022, "b": 7.807, "c": 8.816, "alpha": 82.93, "beta": 78.18, "gamma": 72.65}, "sites": [["C", "2i", 0.0936, 0.1179, 0.1224], ["C", "2i", 0.1751, 0.2111, 0.9623], ["C", "2i", 0.3155, 0.3315, 0.1494], ["C", "2i", 0.3408, 0.2614, 0.576], ["H", "2i", 0.0126, 0.6968, 0.0778], ["H", "2i", 0.032, 0.4821, 0.6469], ["H", "2i", 0.1291, 0.8801, 0.8538], ["H", "2i", 0.1432, 0.1986, 0.3424], ["H", "2i", 0.2237, 0.9782, 0.1333], ["H", "2i", 0.2343, 0.7615, 0.4261], ["H", "2i", 0.2838, 0.1155, 0.8738], ["H", "2i", 0.3101, 0.9442, 0.4846], ["H", "2i", 0.3694, 0.4941, 0.6543], ["H", "2i", 0.4277, 0.4031, 0.9172], ["O", "2i", 0.1707, 0.1817, 0.5514], ["O", "2i", 0.4065, 0.4325, 0.2117], ["N", "2i", 0.1487, 0.229, 0.2263], ["N", "2i", 0.2445, 0.4319, 0.6189], ["N", "2i", 0.362, 0.3087, -0.0054], ["N", "2i", 0.3811, 0.8213, 0.4393]], "relaxed_in": "r²SCAN+rVV10", "before_relaxation": {"source": "a measured one from the Crystallography Open Database", "space_group": "P-1", "cell": {"a": 5.112, "b": 7.944, "c": 9.247, "alpha": 85.62, "beta": 74.92, "gamma": 75.35}, "sites": [["C", "2i", 0.0982, 0.1189, 0.1429], ["C", "2i", 0.1698, 0.2018, 0.9881], ["C", "2i", 0.3283, 0.3319, 0.1513], ["C", "2i", 0.3418, 0.2578, 0.5808], ["H", "2i", 0.001, 0.736, 0.039], ["H", "2i", 0.059, 0.458, 0.65], ["H", "2i", 0.095, 0.864, 0.813], ["H", "2i", 0.194, 0.209, 0.322], ["H", "2i", 0.197, 0.993, 0.148], ["H", "2i", 0.273, 0.768, 0.419], ["H", "2i", 0.289, 0.118, 0.916], ["H", "2i", 0.338, 0.927, 0.478], ["H", "2i", 0.372, 0.473, 0.662], ["H", "2i", 0.379, 0.384, 0.945], ["O", "2i", 0.1795, 0.1814, 0.5507], ["O", "2i", 0.4259, 0.4352, 0.2022], ["N", "2i", 0.1976, 0.2177, 0.2307], ["N", "2i", 0.2515, 0.4202, 0.6334], ["N", "2i", 0.3292, 0.3174, 0.0091], ["N", "2i", 0.3878, 0.8173, 0.4392]]}}, "values": {"formation_energy_eV_per_atom": -0.436, "energy_above_hull_meV_per_atom": 67, "cohesive_energy_eV_per_atom": 4.39, "band_gap_eV": 5.25, "gap_is_direct": false, "least_direct_gap_eV": 5.45, "density_g_per_cm3": 1.51, "volume_Å3_per_atom": 8.05, "magnetic_order": "none", "covalent_groups_of_non_metals_per_formula_unit": {"C3H6N2O": 1, "CH4N2O": 1}, "dimensions_of_bonding": 0, "is_polar": false, "nearest_neighbours_Å": {"H–N": 1.01, "C–H": 1.09, "C–O": 1.25}, "neighbours": {"C1 and C2": "2 H at 1.09 to 1.10 Å (108 to 109° apart), 1 N at 1.45 to 1.46 Å and 1 C at 1.54 Å (N–C–C 102°)", "C3 and C4": "1 O at 1.25 to 1.26 Å and 2 N at 1.34 to 1.36 Å", "H1, H3, H5 and H7": "1 C at 1.09 to 1.10 Å", "H2 and H9": "1 N at 1.01 Å, facing 1 O at 2.02 to 2.25 Å (N–H···O 161°)", "H4, H6, H8 and H10": "1 N at 1.01 to 1.02 Å, facing 1 O at 1.86 to 1.92 Å (N–H···O 138 to 175°)", "O1 and O2": "1 C at 1.25 to 1.26 Å", "N1 and N3": "1 H at 1.02 Å and 2 C at 1.35 to 1.46 Å (C–N–C 110 to 112°)", "N2 and N4": "2 H at 1.01 to 1.02 Å (118 to 119° apart) and 1 C at 1.34 to 1.35 Å"}, "lowest_mixture_of_other_formulas": [{"formula": "NH4CH2O2N", "space_group": "Ibam", "share_of_atoms": 0.55, "formation_energy_eV_per_atom": -0.731, "structure_is_from": "the Materials Project"}, {"formula": "NH3", "space_group": "P2_13", "share_of_atoms": 0.2, "formation_energy_eV_per_atom": -0.365, "structure_is_from": "the Materials Project"}, {"formula": "C3H6N6", "space_group": "P2_1/c", "share_of_atoms": 0.125, "formation_energy_eV_per_atom": -0.23}, {"formula": "C", "share_of_atoms": 0.125}], "energy_above_that_mixture_meV_per_atom": 67}, "measured": ["The calculation began from the structure of COD 4503129 (Deutsch and Bernstein, Crystal Growth & Design, 2008, doi:10.1021/cg070569c).", "Measured: volume 8.77 Å³/atom (295 K, diffraction)."], "notes_on_the_results": {"notes": ["DFT reaches this structure both by itself and after a learned potential has taken the relaxation's first steps. No distortion of lower symmetry was looked for, except any that an order of spins or orbitals brings, so the crystal may be unstable against one.", "Its volume ends 8% smaller than in the measured structure from which it began. The calculation leaves out thermal and zero-point expansion.", "The strongest bonds, judged by their lengths, form separate C₃H₆ON₂ and CH₄ON₂ groups, and the shortest contact between those is H–O at 1.86 Å. Between atoms other than H it is O–N at 2.76 Å.", "Another structure of this formula, a measured one (COD 8106643) in space group P2_12_12_1, made of separate C₄H₁₀O₂N₄ molecules, is level with the crystal, and its volume is about 7% larger.", "No moments survive from a start with parallel spins.", "The band gap is indirect, from the zone-boundary point k = (0, 0.5, 0) to Γ. The least direct gap lies at a point near k = (0.01, 0.09, 0.03). Here k is in the reciprocal axes of the conventional cell."]}, "run_times": {"relaxation_and_ground_state": ["The learned potential PET-MAD, first guess at the structure, which DFT may not use (40 atoms): 25 s on 4 vCPUs (AMD EPYC).", "r²SCAN+rVV10 single point, 2 runs (40 atoms, 32 k-points, spin-polarised): 7 to 8 s each on 16 vCPUs (Intel Xeon).", "r²SCAN+rVV10 relaxation, 5 runs (40 atoms): from 11 s (24 k-points, 6 steps) to 18 s (140 k-points, 2 steps) on 16 vCPUs, summing to 76 s.", "r²SCAN+rVV10 single point with band energies, 3 runs (40 atoms, 32 k-points): from 9 s (bands at 23 k-points) to 17 s (bands at 115 k-points) on 16 vCPUs (Intel Xeon), summing to 36 s.", "Together these used 36 vCPU-minutes."]}}